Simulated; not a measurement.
{"material": "amorphous SiO₂/largely crystalline HfO₂ with an oxide layer of 75% In and 25% Ge", "family": "dipole layers between amorphous silica and largely crystalline hafnia", "design": {"dopant": "Ge", "codopant": "In", "share": 75}, "added_cations_1e14_per_cm2": {"Ge": 1.81, "In": 5.44}, "method": "Learned potentials made this structure. NEP89 quenched the two films, and PET-MAD relaxed them, and then, with every mass set to 25 u, melted the middle of the stack at 5000 K, held it at 3200 K for 4.5 ps, cooled it to 1400 K in 9 ps and then to 100 K, and relaxed it. r²SCAN in our DFT code at 500 eV (PAW, Γ point, dipole correction) then relaxed it for up to 12 steps, towards 0.12 eV/Å. Atoms tagged 0 stayed where the potentials put them, and those tagged 2 moved as one body. The undoped stacks' and crystalline oxides' values were calculated beforehand in our DFT code, with the same PAW files. A threshold shift is the vacuum step of a blank, which is the same stack with a layer of HfO₂, less this stack's.", "check_against_measurements": {"summary": "This method missed its check against measured shifts twice. At first, against the stack with no layer, only three of La, Al, Y, Mg and Sc had the right sign, where four were asked. The blank was brought in after that, and Ti, Ta, Sr and three lanthanides were tried, the last with Y standing in for them in the melt. Differences between layers were then 0.32 V off (root mean square), where 0.25 was allowed and predicting no change gives 0.44. Against the blank, ten of the 11 shifts were too negative, and two of the three measured as positive weren't reproduced. The most negative shift was about twice the largest reported for it, and for the four new elements with negative measured shifts, differences were no better than predicting none. So the check supports a large change's direction, and not its size. Most measured doses are unknown, and two values are inferred from abstracts. The other elements, and the gap, thickness and energy, are unchecked.", "properties": {"threshold shift": {"bar": "missed, with differences between layers 0.32 V off, where 0.25 was allowed and predicting no change gives 0.44, and two of three measured positive shifts not reproduced", "least_change_taken_as_resolved": "0.75 V"}}}, "limits": "There is no silicon channel, gate metal or fixed charge, and the layer was put at the interface by hand. The potentials have no explicit long-range electrostatics. PET-MAD's energies favour large dipoles more than r²SCAN's do, so it probably exaggerates differences between layers. The slab's free faces can set its gap. The melt's height is fixed by an assumed volume for each oxide, which the added thickness mostly repeats.", "zero_of_the_shifts": "The blank only adds HfO₂ to HfO₂, which should shift nothing, yet its vacuum step lies 0.26 ± 0.05 V from that of the stack with no layer, for an unknown cause. So the zero of these shifts is unsure by about that much, and those from the blank were mostly more negative than the measured ones. This layer's mean shift is negative from the blank and positive from the stack with no layer, so the calculation doesn't show which way it moves a threshold.", "cells": 127, "threshold_shift_V": {"mean": -0.143, "standard_error": 0.076}, "added_thickness_angstrom": {"mean": 2.465, "standard_error": 0.024}, "slab_gap_r2SCAN_plus_HSE06_opening_eV": {"mean": 3.999, "standard_error": 0.049}, "energy_per_cation_from_crystalline_oxide_eV": {"mean": 0.346, "standard_error": 0.031}, "single_cells_shifts_V": [1.07, 0.2, -1.71, 0.19, -0.76, -1.37, -0.37, -0.73, -0.82, -0.43, -0.46, 0.38, -0.29, -0.54, 0.75, -0.52, -0.8, -1.09, 0.99, 1.05, 0.5, 0.61, -0.05, 0.17, -0.31, 1.19, -0.27, -0.4, -0.88, 1.67, 0.02, -1.67, -0.61, 0.52, 0.61, -0.1, -0.89, 0.34, -1.05, 0.61, -0.69, -0.59, -0.9, -0.87, -1.43, 0.36, 0.43, 1.27, -0.12, 0.03, -0.89, -0.28, 0.45, 0.23, 0.91, -0.34, 0.01, -1.09, 0.13, 0.16, -0.66, 0.09, 0.71, 0.36, -1.02, -0.61, 1.22, 0.99, -1.13, -0.48, 0.26, 1.03, 0.6, -1.41, 0.05, -1.05, -0.53, 0.19, -1.65, -0.51, -0.38, 0.18, 1.15, -0.22, -0.14, -4.56, 1.28, -0.93, -0.33, 0.2, -1.18, 0.68, 1.33, 0.17, 0.75, -0.27, -0.11, -0.55, -1.28, 0.14, -0.55, -0.02, 0.36, 0.26, 0.5, 0.21, 0.23, -0.2, -0.23, 0.66, -0.44, 0.1, 0.33, -0.26, -1.88, 0.06, -0.61, -0.73, 0.01, -0.77, 0.06, 0.12, -1.61, -0.08, -0.35, 1.71, 1.01], "report": "Means over 127 cells, each ± its standard error. Learned potentials melted, quenched and relaxed them, and r²SCAN relaxed their middles further.\nLeft out: 1 because the gap was under 0.2 eV.\nThreshold shift from the blank: −0.14 ± 0.08 V. Single cells scatter by 0.85 V, with quartiles of −0.61, −0.10 and +0.36 V.\nThat is a dipole of −0.05 ± 0.03 D for each added cation, counted positive where the hafnia's side is positive.\nFrom the stack with no layer, the shift would be +0.12 ± 0.08 V. The check against measurements didn't settle which zero is better. The two zeros give opposite signs here.\nFormal ionic charges on the same atoms, with no electronic screening, would give −0.61 ± 0.28 V from the blank.\nIn 4 of the cells, HSE06 at fixed atoms moves the shift by −0.01 ± 0.03 V. That isn't included.\nNo measured shift was compared for Ge.\nNo measured shift was compared for In.\nGe: effective coordination number 4.1, with Ge–O bonds of 1.77 Å. Of its oxygens, 23% also bind Si and 56% Hf. Its depths have a standard deviation of 1.6 Å.\nIn: effective coordination number 4.6, with In–O bonds of 2.12 Å. Of its oxygens, 36% also bind Si and 61% Hf. Its depths have a standard deviation of 1.9 Å.\nAgainst the stack with no layer, Si–O–Si bridges change by −1.9 ± 0.2 a cell, and oxygens on just one Si by +3.9 ± 0.4. Against the blank, whose HfO₂ itself opens about two bridges, they change by +0.2 ± 0.2 and −0.2 ± 0.4.\nThickness added to the stack with no layer: +2.46 ± 0.02 Å. The melt was held 2.51 Å taller, by an assumed 34.6 Å³ for each added cation with its oxygen, so this thickness mostly repeats an input.\nGap of the whole slab: 4.00 ± 0.05 eV, against 5.09 in the blank. It is r²SCAN's mean of 2.91 eV, plus the 1.08 eV that HSE06 adds in 4 of the cells.\nIn r²SCAN the highest filled state lies 95% on O, with 33% in the two unmelted outer layers. In r²SCAN the lowest empty state lies 55% on O, 33% on In, 5% on Hf, with 3% in the two unmelted outer layers. A state's shares are as our DFT code divides it among the atoms, and another division would give other shares.\nEnergy to take in a cation from GeO₂ (space group 136, relaxed in r²SCAN in VASP) and In₂O₃ (space group 206, relaxed in r²SCAN in VASP): +0.35 ± 0.03 eV. It includes what the fast quench leaves in the glass.\nr²SCAN's root mean square force on the melted atoms was 0.16 eV/Å before it relaxed them. The largest force left in a cell has a median of 0.09 eV/Å, and is at most 3.71.", "run_times": ["melt and quench of 2 cells with the learned potential PET-MAD, 64 runs (165 atoms): 2,403 to 6,592 s each on 4 vCPUs (AMD EPYC, Intel Xeon).", "r²SCAN relaxation in our DFT code, 128 runs (165 atoms): 144 to 1,420 s each on 16 vCPUs (AMD EPYC, Intel Xeon).", "HSE06 single point in our DFT code, 4 runs (165 atoms): 436 to 690 s each on 16 vCPUs (AMD EPYC, Intel Xeon)."]}